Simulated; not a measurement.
{"formula": "YCuPb", "space_group": "P6_3mc", "property": "plasma frequency and Fermi velocity", "method": {"name": "r²SCAN", "program": "The DFT code and BoltzTraP2 26.3.1", "known_error": "In our tests on 28 metals, its plasma frequencies missed the measured ones by 13% in the median and were mostly too high, most of all in the magnets Fe and FeSn, at 1.7 and 2.6 times the measured."}, "notes": ["BoltzTraP2 interpolated the bands from 308 irreducible k-points. The sums over the Fermi surface are at 300 K, without spin–orbit coupling. The plasma frequency is Drude's, unscreened. All electrons are taken to have one mean free path λ, which isn't calculated. Correlations that make electrons heavier are left out.", "The remaining notes are on the crystal's structure and ground state.", "A real form can lie above another if it is made at high pressure or temperature. DFT can also misrank two forms, as r²SCAN puts rutile above anatase, and hcp Co above bcc."], "values": {"plasma_frequency_eV": 1.94, "rms_fermi_velocity_1e5_m_per_s": 5.17, "resistivity_times_mean_free_path_1e-16_ohm_m2": 76.9, "lowest_plasma_frequency_eV": 1.3, "highest_plasma_frequency_eV": 2.19, "resistivity_times_mean_free_path_along_best_axis_1e-16_ohm_m2": 62.9, "resistivity_times_mean_free_path_along_worst_axis_1e-16_ohm_m2": 138}, "structure": {"cell": {"a": 4.579, "c": 7.4}, "sites": [["Y", "2a", 0, 0, 0], ["Cu", "2b", "1/3", "2/3", 0.1717], ["Pb", "2b", "1/3", "2/3", 0.7702]], "relaxed_in": "r²SCAN", "starting_structure": "a calculated one from the Materials Project"}, "ground_state": {"method": "r²SCAN", "program": "dft", "energy_above_hull_meV_per_atom": 21, "magnetic_order": "none"}, "notes_on_the_results": {"notes": ["The plasma frequency is 2.19 eV in the ab plane and 1.30 along c, with a root mean square of 1.94. On their own k-mesh, these sums have 0.12 states per eV and atom at the Fermi level.", "The resistivity times λ is 62.9 × 10⁻¹⁶ Ω m² in the ab plane and 138 along c, with a harmonic mean of 76.9.", "The remaining notes are on the crystal's structure and ground state.", "The crystal lies 21 meV per atom above another structure of this formula, one built by analogy with a form of YAuPb, in space group F-43m."]}, "run_times": {"this_property": ["r²SCAN single point with band energies, 2 runs (6 atoms, 486 k-points): 22 s (bands at 56 k-points) and 28 s (bands at 120 k-points) on 4 vCPUs (AMD EPYC).", "r²SCAN single point with band energies, 3 runs (6 atoms, 486 k-points): from 12 s (bands at 308 k-points) to 15 s (bands at 320 k-points) on 16 vCPUs (AMD EPYC), summing to 42 s.", "BoltzTraP2, band interpolation and Boltzmann transport, 3 runs (6 atoms, 4 bands): from 4 s (120 irreducible k-points) to 7 s (308 irreducible k-points) on 4 vCPUs, summing to 16 s.", "Together these used 16 vCPU-minutes."]}}